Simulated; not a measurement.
{"formula": "Cs2SrU3Se8", "space_group": "R3m", "property": "Bader charges", "method": {"name": "r²SCAN+rVV10, with Bader's analysis of the density", "program": "our DFT code", "known_error": "In our tests on over 100 crystals, our DFT code's and VASP's mean charges of an element differed by 0.01 e in the median, and by about 0.3 e at most, in perchlorates, where our DFT code's match a calculation with all the electrons."}, "notes": ["Sites are numbered by element in the order of the structure's list, and are given only where an element's atoms differ by 0.05 e or more.", "A Bader charge is not an oxidation state: in a salt it's usually smaller, and in an alloy it also counts how the atoms share the space.", "Our own script averages the atoms' charges, and gives any maximum of the density on a bond between two like atoms of a non-metal or metalloid to those atoms.", "The values leave out spin–orbit coupling.", "The remaining notes are on the crystal's structure and ground state.", "A partly filled 5f shell has several states in r²SCAN, and a calculation can end in one that is up to 0.1 eV per atom above the lowest, with another gap and another ranking of the magnetic orders.", "The ground state's moments on uranium are the spins alone, without the orbital moments that spin–orbit coupling brings. The real moments on uranium, and their order, may be quite different, or they may vanish.", "r²SCAN puts the filled 5f levels of uranium too high and the empty ones too low, so the real gap may be much wider than r²SCAN's.", "r²SCAN+rVV10 can choose the wrong magnetic order, or give one to a crystal that really has none."], "caution": "The crystal's structure or ground state is in some doubt; see the notes after the results.", "structure": {"cell": {"a": 8.518, "c": 26.406}, "sites": [["Cs", "3a", 0, 0, 0], ["Cs", "3a", 0, 0, 0.3473], ["Sr", "3a", 0, 0, 0.5072], ["U", "9b", 0.1647, 0.8353, 0.8309], ["Se", "3a", 0, 0, 0.2186], ["Se", "3a", 0, 0, 0.773], ["Se", "9b", 0.1586, 0.8414, 0.1075], ["Se", "9b", 0.1826, 0.8174, 0.5581]], "relaxed_in": "r²SCAN+rVV10", "starting_structure": "a calculated one from the Alexandria database"}, "values": {"mean_charges_e": {"Cs": 0.83, "Sr": 1.49, "U": 1.98, "Se": -1.14}, "charges_of_unlike_sites_e": {"Se1": -1.11, "Se2": -1.07, "Se3": -1.17, "Se4": -1.14}, "mean_basin_volumes_Å3": {"Cs": 40.3, "Sr": 19.2, "U": 21.2, "Se": 39.9}}, "ground_state": {"method": "r²SCAN+rVV10", "program": "our DFT code", "energy_above_hull_meV_per_atom": 41, "magnetic_order": "ferromagnetic", "kind_of_order_is_decided_in_this_method": false}, "notes_on_the_results": {"notes": ["The basins leave out 13% of the cell, where the density is under 0.001 electrons per bohr³.", "The remaining notes are on the crystal's structure and ground state.", "The magnetic order is undecided, since the lowest states are too close to rank with confidence."]}, "run_times": {"this_property": ["Our DFT code, r²SCAN+rVV10 single point with Bader charges (14 atoms, 98 k-points, spin-polarised): 2.9 min on 16 vCPUs (Intel Xeon)."]}}